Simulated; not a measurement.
{"formula": "Ba3Sn2", "space_group": "P4_32_12", "property": "refractive index and optical absorption", "method": {"name": "r²SCAN by independent particles, moved to HSE06's gap, without excitons, local fields, phonons or spin–orbit coupling", "program": "dft", "known_error": "In our tests on 54 crystals with direct gaps over 1.2 eV, it missed the refractive index measured below the gap by 3% on average, while Abbe numbers were about a quarter too high, and absorption near the edge was often only half the measured."}, "notes": ["Coordinates of k are in the reciprocal axes of the conventional cell."], "caution": "Some of these results are doubtful; see the notes after them.", "structure": {"cell": {"a": 6.68, "c": 18.021}, "sites": [["Ba", "4a", 0.1765, 0.1765, 0], ["Ba", "8b", 0.0834, 0.3411, 0.386], ["Sn", "8b", 0.0851, 0.1723, 0.7974]], "relaxed_in": "r²SCAN", "starting_structure": "a calculated one from the Materials Project"}, "values": {"refractive_index_at_long_wavelengths": 4.27, "electronic_permittivity": 18.3, "refractive_index_at_589_nm": 3.42, "refractive_index_at_589_nm_by_polarisation": {"across c": 3.57, "along c": 3.13}, "birefringence_at_long_wavelengths": 0.073, "birefringence_at_589_nm": 0.438, "abbe_number": null, "onset_of_direct_absorption_at_1_per_μm_eV": 0.92, "onset_above_band_gap_eV": 0.17, "onset_of_direct_absorption_at_10_per_μm_eV": 0.98, "direct_absorption_at_589_nm_per_μm": 47, "efficiency_of_an_ideal_solar_cell_0.5_μm_thick_by_direct_absorption_percent": 22.4}, "ground_state": {"method": "r²SCAN", "program": "dft", "energy_above_hull_meV_per_atom": 0, "magnetic_order": "none"}, "notes_on_the_results": {"notes": ["Every transition is moved up by 0.14 eV, which makes the least direct gap 0.92 eV, as in HSE06. The band gap in HSE06 is 0.75 eV, and without phonons nothing is absorbed between the two.", "The transition across r²SCAN's least direct gap, at a point near k = (0.21, 0.04, 0), is weak: its Kane energy 2|p|²/m is 0.06 eV, as a mean over polarisations (0.08 across c and 0.01 along c). The first transition at that point whose mean Kane energy is 1 eV or more lies 0.99 eV higher. But absorption is strong just above that gap, so the transition across the least direct gap doesn't describe the edge.", "Up to 8 eV, the mean ε₂, smoothed, has a peak of 22 at 1.2 eV.", "Light of 589 nm lies above the direct gap, so the index there is the real part of a complex one, which we haven't tested and which can change fast with the wavelength. The mean index doesn't rise from 656 nm to 486, where it is 3.75 and 2.95, so it has no Abbe number.", "Sunlight (AM1.5G) offers 57.6 mA/cm² above the band gap of 0.75 eV, of which a film 500 nm thick on a mirror, with no reflection at its front, absorbs 51.8 by direct transitions. With only the radiative loss of a perfect absorber with that gap, a film's efficiency would be 22.4%.", "Spin–orbit coupling, which is left out, narrows the least direct gap by 0.06 eV, and may move the onsets by as much.", "The onsets share the error of HSE06's gap. In our tests on 27 semiconductors to which it gave under 1 eV, HSE06 missed the measured gap by 0.2 eV on average.", "The remaining notes are on the crystal's structure and ground state.", "At its size, the gap in r²SCAN is typically 20 to 40% too narrow, by our tests, and can be under half the real one."]}, "run_times": {"this_property": ["HSE06 single point with band energies (20 atoms, 16 k-points, bands at 4 k-points): 62 s on 32 vCPUs (AMD EPYC).", "r²SCAN single point with independent-particle optics (20 atoms, 50 k-points, 194 empty bands): 21 min on 16 vCPUs (AMD EPYC).", "r²SCAN single point with independent-particle optics (20 atoms, 50 k-points, 1 k-point for the optics, 96 empty bands): 2.4 min on 4 vCPUs (AMD EPYC).", "Together these used 6.4 vCPU-hours."]}}